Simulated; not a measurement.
{"formula": "CrTa2O6", "space_group": "P4_2/mnm", "property": "magnetic ground state among collinear orders", "method": {"name": "r²SCAN", "program": "dft", "known_error": "On insulators without a U in our tests, it told rightly whether a magnet has a net moment or is an antiferromagnet in 124 of 135, missed measured ordered moments by 0.4 μB on average, and gave an order to 9 of 22 that really have none. Its competing phases and elements may have used any of our builds. Put on one zero, their energies agreed within 0.13 meV per atom in nine of ten, but about one magnetic run in fifty ended in another state."}, "notes": ["The moments are spins alone, and a site's is that within a sphere whose radius is about 0.4 of its atom's shortest bond.", "The values with spin–orbit coupling rest on a further run, with no atom moved and the spins started along c. All the others leave it out.", "r²SCAN puts the magnetic metals Cr, Fe and Co too low in energy beside many of their compounds, so this crystal's energy above the hull may be too high."], "caution": "Some of these results are doubtful; see the notes after them.", "values": {"magnetic_order": "antiferromagnetic", "kind_of_order_is_decided_in_this_method": true, "net_moment_μB_per_formula_unit": 0.0, "site_moments_μB": {"Cr": [2.47, -2.47], "Ta": [0.12, -0.12]}, "with_spin_orbit": {"sizes_of_spin_moments_μB": {"Cr": 2.47}}, "without_it_on_the_same_k_points": {"sizes_of_spin_moments_μB": {"Cr": 2.47}}, "list_of_orders": [{"order": "parallel spins", "energy_meV_per_magnetic_atom": 0}, {"order": "spins opposed in none of the Cr–Cr pairs at 4.71 Å and half at 5.66 Å", "energy_meV_per_magnetic_atom": 0.6}, {"order": "spins opposed in none of the Cr–Cr pairs at 4.71 Å and all at 5.66 Å", "energy_meV_per_magnetic_atom": 5.4}, {"order": "spins opposed in all of the Cr–Cr pairs at 4.71 Å and half at 5.66 Å", "energy_meV_per_magnetic_atom": 9.0}, {"order": "the ground state's order (spins opposed in half of the Cr–Cr pairs at 4.71 Å and half at 5.66 Å)", "energy_meV_per_magnetic_atom": 25}]}, "structure": {"cell": {"a": 4.711, "c": 9.044}, "sites": [["Cr", "2a", 0, 0, 0], ["Ta", "4e", 0, 0, 0.3376], ["O", "4f", 0.2964, 0.2964, 0], ["O", "8j", 0.3003, 0.3003, 0.3331]], "relaxed_in": "r²SCAN", "starting_structure": "a calculated one from the Materials Project"}, "ground_state": {"method": "r²SCAN", "program": "dft", "energy_above_hull_meV_per_atom": 16}, "notes_on_the_results": {"notes": ["By their coarse meshes of k-points, the list's energies can be several meV off.", "The crystal's relaxation began in space group P2_1/c with 18 atoms in the primitive cell, and ended within 0.03 Å of the higher symmetry of space group P4_2/mnm.", "Spins are opposed in half of the Cr–Cr pairs at 4.71 Å and in half at 5.62 Å. The spins form (010) layers 2.4 Å apart, two up and two down.", "This is the lowest state found from seven collinear starts. The list's distances and energies, per Cr, are from rougher runs with fewer k-points, on the structure relaxed from parallel spins. With the two compared states relaxed and with the full k-points, this state lies 18.9 meV per Cr below parallel spins. The list leaves out further states, from +24 up.", "This order ends lower than in the list, after a relaxation that strains the crystal by up to 1.3% and shifts atoms by up to 0.04 Å.", "Without a U, the gap in r²SCAN of a compound with moments on an open d shell can be several times too narrow."]}}